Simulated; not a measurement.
{"defect": "interstitial O", "place": "0.5 Å into the Si from interface 2, Si(111) under SiO₂", "stack": "SiO₂ on Si(111)", "series": ["interstitial O in a stack of SiO₂ on Si(111), by its depth at interface 2, Si(111) under SiO₂"], "model": "The clean cell has 273 atoms and is 11.5 × 13.3 Å in the plane. It repeats 18 Å of Si and 12 Å of amorphous SiO₂, with no vacuum. In the plane the Si has r²SCAN's lattice constant (a = 5.444 Å). The film is one small, fully bonded network of about 2.3 g/cm³, which stands in for the glass. The channel's atoms with one, two and three bonds to O number 10, 1 and 0 at interface 1, and 10, 0 and 0 at interface 2. The cell is one of 48 networks that were annealed by switching bonds under a model of springs, with six H atoms on chosen sorts of site. The learned potential PET-MAD relaxed the lowest, and r²SCAN chose among eight for a low energy, a clean gap, a small field in the channel and a usual density. The cell was aged until 47 anneals and pushes with PET-MAD proposed nothing that r²SCAN put 0.01 eV lower. r²SCAN then relaxed its atoms and its period. A real interface has many local structures, and this is only one.", "method": "Plane-wave PAW DFT in our DFT code, with waves that fade out about a cutoff of 510 eV and end at 561, the one k-point (¼, ¼, ¼) and 0.01 eV of Gaussian smearing. The meta-GGA r²SCAN and the screened hybrid HSE06 each relaxed all the atoms, at a fixed lattice. The learned potential PET-MAD, which knows no charge, relaxed 129 starts near this site and proposed 16 forms. Rough neutral single points, and then the relaxed states' orbitals, suggested which charges could be stable with the Fermi level between about -1.6 and 2.7 eV on HSE06's scale below. No charge past ±4 was tried, nor past ±2 in a cell that differs from the clean one only by an O atom or an added H. r²SCAN relaxed the likeliest forms, and some that were built by rule, with the charge +1, 0, −1 or −2. In each charge that it held, it also relaxed any new form among the lowest two that another learned potential found from those forms and 32 or more distortions. That search had two rounds, whose starts and forms are counted together, repeats included. The second had more and other distortions, and handed up to twice as many forms to r²SCAN. HSE06 relaxed the lowest of them and further starts, with the charge +1, 0, −1 or −2. Each charge's lowest state was then solved again, in every functional, with a free spin and a search for lower electronic states. A charge counts only if it stays at the defect. Its periodic images are removed by this study's own solution of Komsa and Pasquarello's model, with a Gaussian charge and a fitted dipole between layers of calculated permittivity, lined up at the far atoms. As a check, HSE06 relaxed each state again in a cell of twice the area, without that search. A layer's band edges are calculated apart, in the same functional on a k-mesh, and lined up by the potential at its inner atoms. They are the bulk material's, and lack a thin layer's confinement, though a monolayer's are those of the lone sheet. A crystal's have r²SCAN's shift from spin–orbit coupling, which nothing else has, and a glass's lie in the tails of its bands. No energy has vibrations or temperature.", "known_errors": "Against 10 measured levels of dangling bonds at Si and SiC under SiO₂, HSE06 was 0.58 eV off on average (28% of the gap). That failed our check, as it did no better between like cases than predicting no change. On Si its +1/0 levels were on average 0.31 eV too low (28%), and its 0/−1 levels 0.13 eV too high (12%). On SiC those of a C adatom over a second-layer C, which may not be the measured centre, were 2.01 eV too high (62%). Against 46 measured levels of main-group defects in bulk crystals, placed in the middle of such stacks' channels, HSE06 gave a value for 43, and was 0.13 eV off on average (7% of the gap). That missed our marks, but beat predicting no change between like cases. Against 24 measured levels of transition metals placed likewise, HSE06 was 0.18 eV off on average (13% of the gap). That passed our check. Against 9 measured levels in insulators, which are less surely assigned, HSE06 gave a value for 7, and was 0.54 eV off on average (8% of the insulator's calculated gap), mostly too low. That missed our marks, but beat predicting no change between like cases. Against 36 measured valence offsets at insulators, HSE06 was 0.73 eV off on average (36% of their size), mostly too low. That missed our marks, but beat predicting no change between like cases. HSE06's isotropic hyperfine couplings were a median of 22% from 9 measured ones. That missed our marks, but beat predicting no change between like cases. This stack's HSE06 barrier for holes from Si into amorphous SiO₂, as a mean over its interfaces, is 0.90 eV (20%) under the median of 4 laboratories' measurements. This stack's HSE06 barrier for electrons from the valence edge of Si into amorphous SiO₂, as a mean over its interfaces, is 0.34 eV (8%) under the median of 2 laboratories' measurements. A 4×4 k-mesh moved r²SCAN's formation energies of seven defects by up to 0.03 eV (about 1%) in a stack on Si that is 12 Å wide, and a Si vacancy's by 0.18 eV (about 5%) in one of 11 Å. The search for forms had one round unless the method says two, and it can miss a lower one, above all in a glass. After one round, a harder search put some charge over 0.1 eV lower in r²SCAN in 18 of 70 random defects, by 0.55 eV on average (19% of those formation energies) and up to 1.3. After two, a third round did so in 8 of 50 others, by 0.47 eV on average (23% of those formation energies) and up to 1.0. A state with fewer than two unpaired electrons had our DFT code's light search for lower electronic states, and its standard one lowered none of 180 such states. In 139 defects, VASP's r²SCAN levels on the same structures differed by 0.02 eV on average (0.8% of the first layer's HSE06 gap).", "notes": ["In charge −2 it lies 0.9 Å into the amorphous SiO₂ from interface 2, Si(111) under SiO₂.", "At a level outside the gap of Si, one of the two charges would in time give its carrier to those bands. It stays at the defect here, since this thin cell's gap is wider or its own atoms hold it."], "conventions": "Edges, levels and orbitals count from each functional's own valence edge of Si, where that layer comes nearest to the defect. A formation energy has the Fermi level there, and exchanges atoms with O₂ molecules. Atoms keep their numbers in the clean stack. The near atoms' places count from the defect's centre, with z across the layers. Each is at its periodic image nearest that, so a bond may cross the cell's edge. An IAO charge is an atom's charge in our DFT code's intrinsic atomic orbitals. A distortion includes any shift of whole layers against each other, which so small a cell can exaggerate.", "band_edges_eV": {"HSE06": {"Si": {"valence": 0.0, "conduction": 1.13}, "amorphous SiO₂": {"valence": -3.65, "conduction": 3.83}}, "HISS": {"Si": {"valence": 0.0, "conduction": 1.41}, "amorphous SiO₂": {"valence": -4.15, "conduction": 4.39}}, "TASK": {"Si": {"valence": 0.0, "conduction": 1.0}, "amorphous SiO₂": {"valence": -3.4, "conduction": 5.1}}, "r²SCAN": {"Si": {"valence": 0.0, "conduction": 0.76}, "amorphous SiO₂": {"valence": -3.06, "conduction": 3.3}}, "G₀W₀ from HSE06, in the bulk crystal, on HSE06's scale, with no like correction to the defect's levels": {"known_error": "G₀W₀'s edges aren't shown to be better than the hybrids'. It has no vertex terms or vibrations, its gap of Si is 1.41 eV, or 26% over the 1.12 measured at room temperature, and a start from r²SCAN made seven crystals' gaps 6 to 15% narrower.", "Si": {"valence": -0.55, "conduction": 0.86}}}, "lowest held charges as the Fermi level rises through the gap of Si": {"HSE06": ["0"], "HISS": ["0"], "TASK": ["0"], "r²SCAN": ["0"]}, "charge_transition_levels": [{"charges": "0/−2", "eV": {"HSE06": 2.62, "HISS": 3.04, "TASK": 2.47, "r²SCAN": 2.29}, "against Si": {"over the conduction edge": ["HSE06", "HISS", "TASK", "r²SCAN"]}, "in_HSE06": {"both_charges_can_be_the_lowest": true, "mass_weighted_distortion_angstrom_root_u": 8.5, "note": "The two charges differ in their bonds, so the distortion and any relaxation energy include that rebonding, which may have a barrier.", "from the edges of Si, eV": {"over_valence": 2.62, "under_conduction": -1.49}, "from the edges of amorphous SiO₂, eV": {"over_valence": 6.27, "under_conduction": 1.21}, "eV in a cell of twice the area": 2.67}}], "charge_states": [{"charge": "0", "formation_energy_eV": {"HSE06": -3.15, "HISS": -3.45, "r²SCAN": -3.35}, "in_HSE06": {"net_spin_moment_mu_B": 0, "atoms": [{"atom": "O274", "bonds_angstrom": {"Si4": 1.608, "Si19": 1.634}, "bond_angles_degrees": [144.2], "iao_charge": -0.9}, {"atom": "Si4", "bonds_angstrom": {"O274": 1.608, "O227": 1.63, "Si23": 2.318, "Si13": 2.329}, "bond_angles_degrees": [103.8, 107.2, 109.0, 109.7, 110.2, 116.2], "iao_charge": 1.06, "iao_charge_in_the_clean_stack": 0.59}, {"atom": "Si19", "bonds_angstrom": {"O274": 1.634, "Si9": 2.32, "Si1": 2.326, "Si31": 2.368}, "bond_angles_degrees": [97.6, 98.6, 109.7, 110.4, 118.9, 121.3], "iao_charge": 0.51, "iao_charge_in_the_clean_stack": -0.11}], "new_bonds_angstrom": {"Si4–O274": 1.61, "Si19–O274": 1.63}, "broken_bonds_angstrom": {"Si4–Si19": 3.08}, "largest_move_of_a_host_atom_angstrom": {"within 5 Å": 0.62, "beyond": 0.2}, "included_correction_for_periodic_images_eV": 0.0, "near_atoms_angstrom": {"O274": [0.0, 0.0, 0.0], "Si4": [-1.39, 0.81, -0.01], "Si19": [1.15, -0.64, 0.96], "O227": [-1.71, 1.02, -1.59], "Si1": [2.91, 0.72, 0.29], "Si9": [1.0, -2.85, 0.26], "O272": [0.66, 1.34, -2.85], "Si23": [-3.03, -0.52, 0.95], "Si13": [-1.1, 2.92, 0.93], "O202": [2.75, 1.15, -1.31], "H148": [1.03, -2.84, -1.23], "Si168": [-0.94, 1.36, -2.97], "Si31": [0.89, -0.51, 3.31], "Si170": [1.89, 2.18, -2.21], "O218": [1.28, 3.43, -1.35], "Si2": [0.98, 3.79, 0.24], "Si12": [-2.92, -2.74, 0.15]}}, "change of HSE06's formation energy in a cell of twice the area, eV": -0.11, "higher_forms_without_the_electronic_search": {"r²SCAN": [{"eV_higher": 5.14, "net_spin_moment_mu_B": 0, "new_bonds_angstrom": {"Si160–O274": 1.65, "O197–O274": 1.47}, "broken_bonds_angstrom": {"Si160–O197": 2.61}}, {"eV_higher": 5.32, "net_spin_moment_mu_B": 0, "new_bonds_angstrom": {"Si170–O274": 1.66, "O202–O274": 1.46}, "broken_bonds_angstrom": {"Si170–O202": 2.7}}, {"eV_higher": 5.53, "net_spin_moment_mu_B": 0, "new_bonds_angstrom": {"Si168–O274": 1.65, "O272–O274": 1.48}, "broken_bonds_angstrom": {"Si168–O272": 2.48}}]}}, {"charge": "−2", "formation_energy_eV": {"HSE06": 2.09, "HISS": 2.63, "r²SCAN": 1.24}, "in_HSE06": {"net_spin_moment_mu_B": 0, "atoms": [{"atom": "O274", "bonds_angstrom": {"Si4": 1.656, "Si168": 1.781}, "bond_angles_degrees": [96.5], "iao_charge": -0.94}], "new_bonds_angstrom": {"Si4–O274": 1.66, "Si168–O274": 1.78}, "largest_move_of_a_host_atom_angstrom": {"within 5 Å": 1.15, "beyond": 0.22}, "localised_orbitals": [{"eV": 0.96, "spin": "both", "filling": 1.0, "share_on_the_near_atoms": 0.54, "largest_shares": {"Si19": 0.2, "Si4": 0.09, "Si13": 0.07, "Si23": 0.04}}], "included_correction_for_periodic_images_eV": 0.4, "near_atoms_angstrom": {"Si19": [0.75, -0.42, 0.97], "Si4": [-1.17, 0.63, -0.18], "O274": [-0.24, 0.09, -1.43], "Si1": [2.68, 0.73, 0.24], "Si9": [0.88, -2.65, 0.27], "O227": [-2.04, 1.46, -1.41], "Si168": [-0.9, 1.18, -2.67], "Si13": [-1.04, 2.77, 0.9], "Si23": [-2.96, -0.5, 0.89], "H148": [0.92, -2.74, -1.22], "O202": [2.64, 1.22, -1.34], "Si31": [0.91, -0.5, 3.31], "O272": [0.67, 1.61, -3.1], "Si170": [1.83, 2.29, -2.27], "Si2": [0.97, 3.82, 0.25], "O218": [1.26, 3.53, -1.35], "Si12": [-2.96, -2.73, 0.18]}}, "change of HSE06's formation energy in a cell of twice the area, eV": 0.0, "higher_forms_without_the_electronic_search": {"r²SCAN": [{"eV_higher": 1.19, "net_spin_moment_mu_B": 0, "new_bonds_angstrom": {"Si150–O274": 1.67, "Si168–O274": 1.72}}]}}], "to_add_to_HSE06's_formation_energies_eV": {"with O from amorphous SiO₂ that is in equilibrium with the element Si": 4.29}, "charges_tried_and_not_held": {"HSE06": {"+1": "a hole lay in the stack's own filled states, wholly or in part", "−1": "an electron lay in the stack's own empty states, wholly or in part"}, "r²SCAN": {"+1": "a hole lay in the stack's own filled states, wholly or in part", "−1": "an electron lay in the stack's own empty states, wholly or in part"}}, "agreement_of_the_functionals": {"formation_energies_of_one_sign": "2 of 2"}, "run_times": ["r²SCAN relaxation in our DFT code (273 atoms): 68 s on 16 vCPUs (AMD EPYC).", "search of the defect's forms with the learned potential PET-MAD, 2 runs (274 atoms): 560 to 1,253 s each on 16 vCPUs (Intel Xeon).", "r²SCAN single point with a search for lower states in our DFT code (273 atoms): 159 s on 16 vCPUs (AMD EPYC).", "r²SCAN rough single points on the proposed forms in our DFT code, 4 runs (274 atoms): 125 to 190 s each on 16 vCPUs (AMD EPYC 9755, Intel Xeon 6975P-C).", "r²SCAN relaxation in our DFT code, 16 runs (273 to 274 atoms): 11 to 22 s each on one H100.", "relaxations with a learned potential, and not DFT, 4 runs (274 atoms): 7 to 12 s each on one shared H100.", "r²SCAN single point with a search for lower states in our DFT code, 2 runs (274 atoms): 12 s each on one H100.", "HSE06 relaxation in our DFT code (273 atoms): 340 s on 16 vCPUs (AMD EPYC).", "HSE06 single point with a search for lower states in our DFT code (273 atoms): 35 s on one H200.", "HSE06 relaxation in our DFT code, 7 runs (274 to 547 atoms): 15 to 45 s each on one H100.", "HSE06 single point with a search for lower states in our DFT code, 2 runs (274 atoms): 36 s each on one H100.", "HISS single point with a search for lower states in our DFT code, 2 runs (274 atoms): 51 to 56 s each on one H100.", "HISS single point with a search for lower states in our DFT code (273 atoms): 85 s on one H200.", "TASK single point with a search for lower states in our DFT code, 2 runs (274 atoms): 12 s each on one H100.", "TASK single point with a search for lower states in our DFT code (273 atoms): 125 s on 16 vCPUs (AMD EPYC).", "HSE06 relaxation in our DFT code (546 atoms): 43 s on one H200."]}